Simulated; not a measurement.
{"formula": "CaSnO3", "space_group": "R-3", "property": "point defect", "of": {"defect": "Ca on Sn's site"}, "method": {"name": "HSE06 supercell at one k-point, with the atoms held where r²SCAN left them after a search in PBEsol, and corrected for its size", "program": "VASP 6.6.1, with our DFT code for the band gap and the permittivities, and pydefect 0.10.1 for the correction", "known_error": "This sort of defect wasn't checked systematically, but donors' levels deeper than 0.1 eV were 0.3 eV from measured ones on average, and anion vacancies' 0.5 eV; it binds localised holes less deeply than our study in r²SCAN, by up to 2 eV in the widest gaps."}, "notes": ["VASP then ran HSE06 on four of the defect's structures and on the perfect cell, with the atoms held. Those are the states that were stable in r²SCAN or might become so, and the hybrid hasn't tested any other charge. The valence-band top is the perfect cell's highest level, moved by r²SCAN's step from its k-point to the true top, and the gap of 4.8 eV is HSE06's by our DFT code. These values leave out spin–orbit coupling, which hardly changes the ground state's gap.", "This Ca has no valence electron left to give once the defect's charge is −2, so at 0 the further holes are on the host's atoms, some of which may have formed a new bond. Only the nearest neighbours are listed, so longer bonds may be left out.", "The remaining notes are on the crystal's structure and ground state.", "A real form can lie above another if it is made at high pressure or temperature. DFT can also misrank two forms, as r²SCAN puts rutile above anatase, and hcp Co above bcc.", "The gap in r²SCAN is typically 20 to 30% too narrow, by our tests."], "caution": "Some of these results are doubtful; see the notes after them.", "values": {"host_band_gap_eV": 4.79, "stable_charges": [0, -1, -2], "further_charges_may_be_stable": true, "transition_levels": [{"charges": "0/-1", "above_valence_band_eV": 0.82, "below_conduction_band_eV": 3.97}, {"charges": "-1/-2", "above_valence_band_eV": 1.62, "below_conduction_band_eV": 3.18}]}, "structure": {"cell": {"a": 5.502, "c": 15.3}, "sites": [["Ca", "6c", 0, 0, 0.1376], ["Sn", "6c", 0, 0, 0.3456], ["O", "18f", 0.0195, 0.3885, 0.924]], "relaxed_in": "r²SCAN", "starting_structure": "a measured one from the Crystallography Open Database"}, "ground_state": {"method": "r²SCAN", "program": "our DFT code", "energy_above_hull_meV_per_atom": 13, "magnetic_order": "none"}, "notes_on_the_results": {"notes": ["Charges from +4 to −2 were calculated, in a supercell of 60 atoms whose images lie 9.8 Å apart. There, at one mean-value k-point, away from Γ, VASP relaxed 24 defect structures with PBEsol, and then, with r²SCAN, the best at each charge that the defect held. A relaxation stops, often at its first step in the second functional, once it is predicted to gain under 4 meV more in the first or 8 meV in the second, and that gain is counted. One that runs out of steps may have up to 50 meV left. The size correction (after Kumagai and Oba) uses a static permittivity of 10.1.", "As the Fermi level rises through the gap, the defect's charge goes from 0 to −1, then −2. (0/−1) lies 0.82 eV above the valence-band top and 3.97 eV below the conduction-band bottom. (−1/−2) lies 1.62 eV above the valence-band top and 3.18 eV below the conduction-band bottom. No positive state was found to be stable in the gap.", "Counting from the valence-band top, the study from r²SCAN's energies, in the same gap, has (0/−1) unsettled at 0.10 eV; (−1/−2) at 2.12 eV. That study's energy at a charge of −1 isn't plain r²SCAN's, whose self-interaction tends to spread a carrier. The trapped hole's energy is taken from its orbital, as calculated in the same structure without that carrier.", "At a charge of −2, it has 6 O at 2.24 to 2.37 Å, where Sn had 6 O at 2.06 to 2.12 Å. At a charge of −1, with one unpaired electron and 91% of the atoms' spin on two O, it has 6 O at 2.22 to 2.39 Å, where Sn had 6 O at 2.06 to 2.12 Å. At a charge of 0, it has 6 O at 2.16 to 2.35 Å, where Sn had 6 O at 2.06 to 2.12 Å, and lies 0.4 Å off the site, and one O atom has moved 0.7 Å off its site.", "With self-interaction taken out, the study in r²SCAN traps a hole 2.12 eV from the valence-band top, at a charge of −1. Methods can differ by half an eV or more on such a carrier, even on one structure.", "At a charge of +1, r²SCAN's own state would be stable. It is left out, since this method can't put a further hole's energy on the same footing as the trapped first one's, so the defect may well turn positive.", "HSE06 often makes so wide a gap too narrow, by a few tenths of an eV or, in the widest, by over 2 eV, so levels may lie further from one edge or both than is given, and one just inside the true gap may be missed.", "The remaining notes are on the crystal's structure and ground state.", "The crystal lies 13 meV per atom above another structure of this formula, a measured one (COD 9015404) in space group Pnma."]}, "run_times": {"this_property": ["Our DFT code, HSE06 single point with band energies (10 atoms, 50 k-points, bands at 2 k-points): 24 s on 16 vCPUs (AMD EPYC).", "Our DFT code, r²SCAN single point with band energies (10 atoms, 196 k-points, bands at 4 k-points): 8 s on 4 vCPUs (AMD EPYC).", "Our DFT code, r²SCAN DFPT Γ-point phonons, permittivity and Born charges with their ground state (10 atoms, 4×4×4 k-mesh, further k-points of its own for the field's response): 13 s on 16 vCPUs (AMD EPYC).", "pydefect, finite-size charge corrections, 36 runs: 1 to 3 s each on 4 vCPUs (AMD EPYC), summing to 74 s.", "Its runs, timed or not, include those on the perfect crystal, and the semilocal search for the defect's structures."]}}